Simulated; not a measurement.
{"formula": "Li2Ca2IrO6", "space_group": "C2/m", "property": "refractive index and optical absorption", "method": {"name": "r²SCAN by independent particles, moved to HSE06's gap, without excitons, local fields, phonons or spin–orbit coupling", "program": "dft", "known_error": "We have no test on magnets, and in our tests on 54 other crystals with direct gaps over 1.2 eV, it missed the refractive index measured below the gap by 3% on average."}, "notes": ["Spin–orbit coupling, which is left out, may change the gap and this spectrum.", "The onsets share the error of HSE06's gap. In our one test on a magnet of a 4d or 5d metal HSE06's gap was about 2 eV wider than the measured one, and in 44 magnetic insulators of 3d metals it missed by 0.7 eV on average.", "The remaining notes are on the crystal's structure and ground state.", "With spin–orbit coupling a gap in r²SCAN is usually too narrow, so it needn't be nearer the real one than the gap without.", "The magnetic orders were compared without spin–orbit coupling, which is strong on Ir, and can change which is lowest.", "r²SCAN can choose the wrong magnetic order, or give one to a crystal that really has none."], "caution": "Some of these results are doubtful; see the notes after them.", "values": {"refractive_index_at_long_wavelengths": 2.12, "electronic_permittivity": 4.49, "refractive_index_at_589_nm": 2.35, "refractive_index_at_589_nm_by_polarisation": {"perpendicular to the ab plane": 2.24, "along a": 2.31, "along b": 2.49}, "birefringence_at_long_wavelengths": 0.163, "birefringence_at_589_nm": 0.251, "abbe_number": null, "onset_of_direct_absorption_at_1_per_μm_eV": 2.35, "onset_above_band_gap_eV": 0.04, "onset_of_direct_absorption_at_10_per_μm_eV": 2.41, "direct_absorption_at_589_nm_per_μm": 0, "efficiency_of_an_ideal_solar_cell_0.5_μm_thick_by_direct_absorption_percent": 14.4}, "structure": {"cell": {"a": 5.706, "b": 9.864, "c": 5.129, "beta": 103.7}, "sites": [["Li", "4g", 0, 0.1229, 0], ["Ca", "4h", 0, 0.3374, 0.5], ["Ir", "2c", 0, 0, 0.5], ["O", "4i", 0.223, 0, 0.2684], ["O", "8j", 0.1822, 0.1446, 0.7167]], "relaxed_in": "r²SCAN", "starting_structure": "a calculated one from the Alexandria database"}, "ground_state": {"method": "r²SCAN", "program": "dft", "energy_above_hull_meV_per_atom": 89, "magnetic_order": "antiferromagnetic"}, "notes_on_the_results": {"notes": ["Every transition is moved up by 1.24 eV, which makes the least direct gap 2.35 eV, as in HSE06. The band gap in HSE06 is 2.31 eV, and without phonons nothing is absorbed between the two.", "The transition across r²SCAN's least direct gap is weak: its Kane energy 2|p|²/m is 0.06 eV, as a mean over polarisations. No transition at that point up to 3.0 eV higher has a mean Kane energy of 1 eV. But absorption is strong just above that gap, so the transition across the least direct gap doesn't describe the edge.", "The polarisations' onsets lie close together: their spread, from where one reaches 1 per μm to where all do, is 0.05 eV.", "Up to 9 eV, the mean ε₂, smoothed by 0.1 eV, has peaks of 1.9 at 2.5 eV, 7.3 at 4.0 eV, 2.1 at 5.6 eV and 5.5 at 7.7 eV.", "The mean index doesn't rise from 656 nm to 486, where it is 2.27 and 2.18, so it has no Abbe number.", "Sunlight (AM1.5G) offers 8.8 mA/cm² above the band gap of 2.31 eV, of which a film 500 nm thick on a mirror, with no reflection at its front, absorbs 7.8. With only the radiative loss of a perfect absorber with that gap, a film's efficiency would be 14.4%. That is as uncertain as the absorption near the edge.", "The shift exceeds the gap that it corrects, so the strength of the absorption near the edge is uncertain. Where that absorption is strong, the index is uncertain too, even at long wavelengths. In a magnet one shift for all transitions is crude, and those within an ion's own shell, which colour many such crystals, are missing. If p, d or f levels of Ir form a band edge, spin–orbit coupling mixes them, which can brighten a weak or forbidden transition, though not one that parity forbids.", "The remaining notes are on the crystal's structure and ground state.", "Without a U, the gap in r²SCAN of a compound with moments on an open d shell can be several times too narrow."]}, "run_times": {"this_property": ["HSE06 single point with band energies (22 atoms, 30 k-points, bands at 6 k-points, spin-polarised): 47 s on 16 vCPUs (Intel Xeon).", "r²SCAN single point with independent-particle optics (22 atoms, 144 k-points, 172 bands, k·p interpolation between the k-points, spin-polarised): 71 s on 16 vCPUs (Intel Xeon).", "r²SCAN single point with independent-particle optics (22 atoms, 144 k-points, 1 k-point for the optics, 58 empty bands, spin-polarised): 45 s on 16 vCPUs (Intel Xeon).", "Together these used 43 vCPU-minutes."]}}